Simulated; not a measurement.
{"formula": "Cu2ZnIn", "space_group": "P4/mmm", "property": "relaxed structure and formation energy", "method": {"name": "r²SCAN", "program": "dft", "known_error": "On alloys and other crystals with few anions or none in our tests, it missed measured formation enthalpies by 0.05 eV per atom and volumes by 1.5% on average. Its competing phases and elements may have used any of our builds. Put on one zero, their energies agreed within 0.13 meV per atom in nine of ten, but about one magnetic run in fifty ended in another state."}, "notes": ["A learned potential took the relaxation's first steps, and DFT finished it. No distortion of lower symmetry was looked for, except any that an order of spins or orbitals brings, so the crystal may be unstable against one.", "The hull is built from a list of measured and predicted phases of these elements, in the same method. Most of those were relaxed by a learned potential and then loosely by DFT, which in a few left the potential's cell as it was.", "In our tests the cohesive energies of 22 transition metals missed by 0.4 eV per atom on average, and a compound carries its elements' errors in proportion.", "The states at the Fermi level are averaged over about 0.1 eV.", "The formation energy is relative to fcc Cu, hcp Zn and tetragonal In.", "Our list of phases has no other structure of this formula, so none was compared."], "structure": {"cell": {"a": 3.059, "c": 6.189}, "sites": [["Cu", "2g", 0, 0, 0.2134], ["Zn", "1c", 0.5, 0.5, 0], ["In", "1d", 0.5, 0.5, 0.5]], "relaxed_in": "r²SCAN", "before_relaxation": {"source": "a calculated one from the Alexandria database", "space_group": "Pmmm", "cell": {"a": 3.003, "b": 3.242, "c": 6.248}, "sites": [["Cu", "2q", 0, 0, 0.2129], ["Zn", "1f", 0.5, 0.5, 0], ["In", "1h", 0.5, 0.5, 0.5]]}}, "values": {"formation_energy_eV_per_atom": -0.012, "energy_above_hull_meV_per_atom": 77, "cohesive_energy_eV_per_atom": 2.93, "band_gap_eV": 0.0, "states_at_fermi_level_per_eV_per_atom": 0.17, "unenhanced_sommerfeld_coefficient_mJ_per_K2_per_mol_of_atoms": 0.39, "density_g_per_cm3": 8.81, "volume_Å3_per_atom": 14.48, "magnetic_order": "none", "dimensions_of_bonding": 3, "is_polar": false, "nearest_neighbours_Å": {"Cu–Zn": 2.53, "Cu–In": 2.8}, "neighbours": {"Cu": "4 Zn at 2.53 Å, 5 Cu (1 at 2.64 and 4 at 3.06 Å) and 4 In at 2.80 Å", "Zn": "8 Cu at 2.53 Å, 4 Zn at 3.06 Å and 2 In at 3.09 Å", "In": "8 Cu at 2.80 Å, 4 In at 3.06 Å and 2 Zn at 3.09 Å"}, "lowest_mixture_of_other_formulas": [{"formula": "CuIn2", "space_group": "Fm-3m", "share_of_atoms": 0.375, "formation_energy_eV_per_atom": -0.078, "structure_is_by_analogy": true}, {"formula": "Cu3Zn", "space_group": "Pm-3m", "share_of_atoms": 0.368, "formation_energy_eV_per_atom": -0.076, "structure_is_by_analogy": true}, {"formula": "Cu5Zn8", "space_group": "I-43m", "share_of_atoms": 0.257, "formation_energy_eV_per_atom": -0.126, "structure_is_from": "the Materials Project"}], "energy_above_that_mixture_meV_per_atom": 77}, "notes_on_the_results": {"notes": ["The crystal's relaxation began in space group Pmmm with 4 atoms in the primitive cell, and ended within 0.03 Å of the higher symmetry of space group P4/mmm.", "No lower state came from starting with parallel spins."]}, "run_times": {"relaxation_and_ground_state": ["The learned potential PET-MAD, first guess at the structure, which DFT may not use (4 atoms): 9 s on 4 vCPUs (AMD EPYC).", "r²SCAN single point, 4 runs (4 atoms): from 5 s (512 k-points, light settings) to 14 s (512 k-points, spin-polarised, light settings) on 4 vCPUs (AMD EPYC), summing to 32 s.", "r²SCAN relaxation (4 atoms, 648 k-points, 12 steps): 19 s on 4 vCPUs (AMD EPYC).", "r²SCAN relaxation (4 atoms, 3,600 k-points, 5 steps): 13 s on 16 vCPUs (AMD EPYC).", "r²SCAN single point with band energies (4 atoms, 800 k-points, bands at 600 k-points): 13 s on 4 vCPUs (AMD EPYC).", "Together these used 8.3 vCPU-minutes."]}}